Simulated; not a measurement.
{"formula": "TlInSn2Br6", "space_group": "R3", "property": "phonon spectrum", "method": {"name": "harmonic phonons by finite displacements in r²SCAN+rVV10", "program": "Our DFT code for the forces and phonopy 4.13 for the interpolation, with our own scripts for the force constants and sums", "known_error": "In our tests of r²SCAN, 11 of 136 crystals with a measured structure had an imaginary mode, and in 7 crystals whose lowest mode was at 20i to 73i cm⁻¹, VASP's lay within 9 cm⁻¹ of it."}, "notes": ["The force constants are from frozen waves at 4 distinct wavevectors, on a superlattice that is at least 14 Å across.", "The LO–TO splitting is from Born charges and ε∞ found by perturbation theory in our DFT code with r²SCAN.", "The zone's boundary is listed only where a wave doubles the cell.", "The dispersion's lines are in the reciprocal axes of the conventional cell, and run from Γ up to the wave that doubles the primitive cell. A point with * is interpolated, which is least sure for the lowest branches, and can make a real mode imaginary. At ζ = 0 the longitudinal modes have their shift for that direction. A mode with * that lies below the lowest calculated one may be the interpolation's own error.", "A negative frequency is an imaginary one.", "Wavevectors q are in the reciprocal axes of the conventional cell.", "The vibrations are calculated without spin–orbit coupling, which can shift them with such heavy atoms.", "The remaining notes are on the crystal's structure and ground state.", "Without spin–orbit coupling, the gap in r²SCAN+rVV10 of a halide of Tl or Pb is typically about 10% too narrow.", "With spin–orbit coupling a gap in r²SCAN+rVV10 is usually too narrow, so it needn't be nearer the real one than the gap without."], "caution": "Some of these results are doubtful; see the notes after them.", "structure": {"cell": {"a": 8.492, "c": 16.383}, "sites": [["Tl", "3a", 0, 0, 0], ["In", "3a", 0, 0, 0.497], ["Sn", "3a", 0, 0, 0.2474], ["Sn", "3a", 0, 0, 0.7446], ["Br", "9b", 0.0588, 0.4216, 0.5123], ["Br", "9b", 0.0673, 0.6476, 0.0179]], "relaxed_in": "r²SCAN+rVV10", "starting_structure": "a calculated one from the Alexandria database"}, "values": {"has_imaginary_modes": true, "most_imaginary_frequency_cm-1": -7, "most_imaginary_at": "q = (1/2, 0, 1/2)", "highest_frequency_cm-1": 180, "optical_frequencies_at_gamma_cm-1": [32, 33, 33, 35, 35, 44, 44, 44, 52, 54, 54, 62, 67, 67, 77, 85, 85, 90, 90, 92, 107, 116, 116, 133, 146, 146, 180], "frequencies_at_zone_boundary_cm-1": {"q = (1/2, 0, 1/2)": [-7, 10, 23, 26, 30, 33, 36, 38, 45, 47, 50, 54, 55, 59, 60, 64, 74, 76, 84, 86, 89, 96, 107, 108, 131, 132, 140, 142, 170, 172], "q = (0, 0, 3/2)": [7, 20, 20, 22, 22, 22, 44, 44, 48, 48, 48, 62, 63, 63, 67, 67, 78, 81, 88, 88, 93, 95, 95, 99, 128, 128, 131, 131, 172, 174], "q = (0, 1/2, 1)": [8, 12, 16, 28, 29, 33, 34, 39, 41, 42, 48, 54, 56, 59, 71, 72, 77, 80, 83, 88, 93, 96, 104, 105, 112, 116, 118, 150, 170, 174]}, "dispersion_cm-1": {"(ζ, 0, 0)": {"ζ = 0": [0, 0, 0, 32, 33, 35, 35, 40, 44, 44, 45, 52, 53, 56, 62, 67, 71, 77, 85, 88, 90, 91, 107, 109, 116, 133, 136, 146, 170, 180], "ζ = 5/8*": [-8, 12, 21, 25, 28, 30, 36, 41, 44, 46, 50, 55, 59, 61, 63, 67, 75, 78, 84, 86, 90, 96, 102, 108, 119, 129, 135, 143, 170, 174], "ζ = 3/4*": [-5, 14, 19, 23, 26, 31, 37, 42, 45, 47, 50, 56, 59, 61, 66, 68, 73, 81, 83, 88, 91, 95, 99, 106, 115, 130, 132, 143, 170, 176], "ζ = 3/2": [8, 12, 16, 28, 29, 33, 34, 39, 41, 42, 48, 54, 56, 59, 71, 72, 77, 80, 83, 88, 93, 96, 104, 105, 112, 116, 118, 150, 170, 174]}, "(ζ, ζ, 0)": {"ζ = 0": [0, 0, 0, 32, 33, 35, 35, 40, 44, 44, 45, 52, 53, 56, 62, 67, 71, 77, 85, 88, 90, 91, 107, 109, 116, 133, 136, 146, 170, 180], "ζ = 1/24*": [-5, 4, 9, 31, 33, 35, 35, 40, 44, 44, 45, 52, 53, 56, 62, 67, 71, 77, 85, 88, 90, 92, 107, 109, 117, 133, 137, 146, 170, 180], "ζ = 1/3*": [7, 11, 21, 25, 29, 32, 37, 40, 43, 45, 51, 53, 56, 60, 63, 69, 74, 77, 83, 86, 90, 96, 105, 109, 116, 127, 131, 147, 170, 173], "ζ = 1/2": [8, 12, 16, 28, 29, 33, 34, 39, 41, 42, 48, 54, 56, 59, 71, 72, 77, 80, 83, 88, 93, 96, 104, 105, 112, 116, 118, 150, 170, 174]}, "(0, 0, ζ)": {"ζ = 0": [0, 0, 0, 32, 33, 33, 35, 35, 44, 44, 45, 53, 53, 58, 65, 67, 67, 84, 85, 85, 90, 90, 92, 108, 116, 116, 146, 146, 169, 180], "ζ = 3/4*": [8, 9, 9, 23, 31, 31, 36, 38, 45, 47, 48, 55, 57, 61, 68, 68, 70, 85, 87, 88, 89, 94, 94, 106, 117, 118, 143, 144, 169, 179], "ζ = 3/2": [7, 20, 20, 22, 22, 22, 44, 44, 48, 48, 48, 62, 63, 63, 67, 67, 78, 81, 88, 88, 93, 95, 95, 99, 128, 128, 131, 131, 172, 174]}}, "density_of_states": {"bin_width_cm-1": 10, "percent_of_modes": [2, 4, 8, 9, 9, 10, 8, 6, 8, 7, 6, 3, 3, 3, 4, 0, 1, 5, 0], "percent_imaginary": 1.2}, "mean_frequency_cm-1": null, "zero_point_energy_meV_per_atom": null, "vibrational_entropy_J_per_K_mol_atoms": null, "isochoric_heat_capacity_J_per_K_mol_atoms": null}, "ground_state": {"method": "r²SCAN+rVV10", "program": "our DFT code", "energy_above_hull_meV_per_atom": 51, "magnetic_order": "none"}, "notes_on_the_results": {"notes": ["There are imaginary modes at 1 of the 4 wavevectors that were calculated. The lowest calculated mode is 7i cm⁻¹ at q = (1/2, 0, 1/2). It has 54% of its kinetic energy on Br, 21% on Tl and 16% on Sn. Br moves furthest. So the crystal would probably distort at 0 K, unless zero-point motion prevents it. Heat can make such a structure stable, which harmonic phonons can't show.", "The optical frequencies at Γ are without the shift of the longitudinal modes, which takes none above the highest.", "The sums over the modes don't count as values, since they need every mode to be real. With every imaginary mode, which is 1.2% of all, taken as a real one of the same size, the sums over the zone give a mean frequency of 74 cm⁻¹, a zero-point energy of 13.8 meV per atom, and at 298 K an entropy of 56.8 and a heat capacity of 24.6 J/(K·mol of atoms). The lowest gap in the spectrum runs from 150 to 168 cm⁻¹.", "The remaining notes are on the crystal's structure and ground state.", "The crystal's relaxation moved far from the starting structure."]}, "run_times": {"this_property": ["Our DFT code, r²SCAN+rVV10 single point (10 atoms, 4×4×4 k-mesh): 10 s on 4 vCPUs (AMD EPYC).", "Our DFT code, r²SCAN+rVV10 single point, 92 runs: from 4 s (10 atoms, 4×4×4 k-mesh) to 15 s (20 atoms, 32 k-points) on 16 vCPUs (AMD EPYC), summing to 12 min.", "Our DFT code, r²SCAN DFPT permittivity and Born charges with their ground state (10 atoms, 3×3×3 k-mesh, further k-points of its own for the field's response): 9 s on 16 vCPUs (AMD EPYC).", "phonopy, phonon spectrum and thermal properties from given force constants (10 atoms): 2 s on 4 vCPUs (Intel Xeon).", "phonopy, phonon density of states from given force constants (10 atoms): 1 s on 4 vCPUs (Intel Xeon).", "phonopy, phonon dispersion from given force constants (10 atoms): 1 s on 4 vCPUs (Intel Xeon).", "Together these used 3.4 vCPU-hours."]}}